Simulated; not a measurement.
{"formula": "CsRb2AlAs2", "space_group": "Ibam", "property": "spin–orbit splittings at the band edges", "method": {"name": "r²SCAN with spin–orbit coupling", "program": "dft", "known_error": "In our tests on 11 semiconductors with no atom heavier than tellurium, r²SCAN's split-off energies were typically 5% under the measured ones (in Carrier and Wei, arXiv:cond-mat/0403409), while its gaps are usually too narrow, and its spin splittings have had only one test against measurement (Sakano et al., arXiv:1205.3005)."}, "notes": ["The bands, and so the gap, were made self-consistent with spin–orbit coupling, with no atom moved.", "The crystal has an inversion, which with time reversal keeps every level twofold, so no band's spins are split."], "caution": "The crystal's structure or ground state is in some doubt; see the notes after the results.", "values": {"r²SCAN_gap_without_the_coupling_eV": 0.73, "r²SCAN_gap_with_the_coupling_eV": 0.73, "valence_top_at": "Γ", "conduction_bottom_at": "Γ", "valence_spin_splitting_meV": 0, "valence_spin_splitting_coefficient_α_eV_Å": 0, "conduction_spin_splitting_meV": 0, "conduction_spin_splitting_coefficient_α_eV_Å": 0}, "structure": {"cell": {"a": 8.5, "b": 14.501, "c": 6.839}, "sites": [["Cs", "4a", 0, 0, 0.25], ["Rb", "8j", 0.2029, 0.3213, 0], ["Al", "4b", 0.5, 0, 0.25], ["As", "8j", 0.1635, 0.5886, 0]], "relaxed_in": "r²SCAN+rVV10", "starting_structure": "a calculated one from the Alexandria database"}, "ground_state": {"method": "r²SCAN+rVV10", "program": "dft", "energy_above_hull_meV_per_atom": 36, "magnetic_order": "none"}, "notes_on_the_results": {"notes": ["Without the coupling, neither edge is a threefold level that lies clear of the other bands, so no split-off energy is given.", "The remaining notes are on the crystal's structure and ground state.", "At its size, the gap in r²SCAN+rVV10 is typically 20 to 40% too narrow, by our tests, and can be under half the real one."]}, "run_times": {"this_property": ["r²SCAN single point, 2 runs (12 atoms): 12 s (24 k-points) and 18 s (120 k-points) on 4 vCPUs (Intel Xeon).", "r²SCAN single point with band energies (12 atoms, 72 k-points, bands at 54 k-points): 17 s on 16 vCPUs (Intel Xeon).", "r²SCAN single point with band energies (12 atoms, 72 k-points, bands at 9 k-points): 25 s on 4 vCPUs (Intel Xeon).", "r²SCAN+SOC single point with band energies (12 atoms, 32 k-points, with a search for the band edges over many further k-points): 36 s on 16 vCPUs (Intel Xeon).", "Together these used 18 vCPU-minutes."]}}